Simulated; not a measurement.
{"formula": "Sn4TeSe3", "space_group": "Pm", "property": "surface energy and work function", "of": {"face": "(0 0 1)", "terminations": ["Te, with 2 Sn at 1.99 Å beneath it as cut", "Se, with 2 Sn at 1.60 Å beneath it as cut"]}, "method": {"name": "r²SCAN+rVV10 on a slab", "program": "dft", "known_error": "In our r²SCAN tests, work functions were 0.2 eV too low on average and up to 0.7 (37 faces of 16 crystals), and five elements' mean surface energies within 21% of measurement; compounds' are untested."}, "notes": ["The surface stress is rough: in our test on one face of a metal, it went from 0.8 to 1.9 N/m with the mesh and the thickness.", "The cut breaks 9.4 Sn–Se (3.21 to 3.28 Å) and 9.4 Sn–Te (3.05 to 3.07 Å) bonds per nm², for the two new faces together.", "The slab's two sides differ, so its energy and stress are their means, and any pair of numbers is in the order of the terminations.", "The slab is bare and stoichiometric. A learned potential (PET-OMat) chose its cut and starting positions, from which r²SCAN+rVV10 relaxed it, with its middle held. A reconstruction may have been missed, and no other thickness was tried.", "The values leave out spin–orbit coupling."], "caution": "Some of these results are doubtful; see the notes after them.", "values": {"mean_surface_energy_J_per_m2": 0.5, "work_function_eV": null, "mean_tensile_surface_stress_averaged_over_directions_N_per_m": 1.1, "outer_atoms_move_out_from_slab_middle_A": [{"Te": -0.06}, {"Se": 0.06}]}, "structure": {"cell": {"a": 7.427, "b": 4.283, "c": 7.551, "beta": 109.25}, "sites": [["Sn", "1a", 0, 0, 0], ["Sn", "1a", 0.4896, 0, 0.5107], ["Sn", "1b", 0.0229, 0.5, 0.5196], ["Sn", "1b", 0.5017, 0.5, 0.9975], ["Te", "1a", 0.7572, 0, 0.2783], ["Se", "1a", 0.2581, 0, 0.7799], ["Se", "1b", 0.2596, 0.5, 0.2904], ["Se", "1b", 0.7598, 0.5, 0.7889]], "relaxed_in": "r²SCAN+rVV10", "starting_structure": "a calculated one from the Alexandria database", "slab": {"atoms": 16, "thickness_A": 14.3, "surface_cell": {"a": 4.28, "b": 7.43, "gamma": 90.0}}}, "ground_state": {"method": "r²SCAN+rVV10", "program": "dft", "energy_above_hull_meV_per_atom": 41, "magnetic_order": "none"}, "notes_on_the_results": {"notes": ["The crystal has next to no gap, but the slab has one of 0.42 eV, and its Fermi level is taken at the middle of that. So its levels are unreliable, and aren't given as values.", "Another cut of this face gives 0.44 J/m², as the mean of its two sides.", "Another cut of this face gives 0.46 J/m², as the mean of its two sides.", "The remaining notes are on the crystal's structure and ground state.", "Another structure of this formula, one from the Materials Project in space group Pm too but with its atoms arranged differently, lies 27 meV per atom below the crystal.", "The ground state's bands, in r²SCAN+rVV10, touch or overlap only slightly, and that functional can close a real gap."]}, "run_times": {"this_property": ["The learned potential PET-OMat, first guess at the structure, which DFT may not use (8 atoms): 9 s on 4 vCPUs (AMD EPYC).", "The learned potential PET-OMat, screening and relaxations of candidate slabs, 3 runs (at most 128 atoms): from 53 s (1 face) to 2.8 min (13 faces) on 16 vCPUs (AMD EPYC), summing to 4.6 min.", "r²SCAN+rVV10 relaxation in a fixed cell, 7 runs (cell with vacuum): from 24 s (16 atoms, 45 k-points, 6 steps) to 68 s (32 atoms, 25 k-points, 5 steps) on 16 vCPUs, summing to 5.6 min.", "r²SCAN+rVV10 single point, 11 runs: from 22 s (8 atoms, 1,001 k-points) to 92 s (24 atoms, 91 k-points, cell with vacuum) on 16 vCPUs, summing to 8.0 min.", "r²SCAN+rVV10 single point with band energies, 7 runs (cell with vacuum): from 34 s (16 atoms, 104 k-points, bands at 26 k-points) to 2.0 min (32 atoms, 56 k-points, bands at 16 k-points) on 16 vCPUs, summing to 7.5 min.", "Together these used 6.9 vCPU-hours.", "These runs were for 7 cuts of its faces together."]}}